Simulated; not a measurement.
{"material": "HfO2 with Gd on 12.5% of the cation sites and compensating vacancies on 3.12% of the O sites, stress-free", "series": ["Fluorite oxides with 4 Gd on cation sites and 2 anion vacancies, in a cell of 32 formula units, stress-free: the host changes", "HfO2 with 4 X on cation sites and 2 anion vacancies, in a cell of 32 formula units, stress-free: the element X changes", "HfO2 with 2n Gd on cation sites and n anion vacancies, in a cell of 32 formula units, stress-free: the number n changes"], "method": "Plane-wave PAW DFT in our DFT code, with static nuclei, in a neutral periodic cell of 32 formula units, Hf28Gd4O62. Structures were searched with the learned potential PET-MAD, which also proposed the steps, and relaxed on r²SCAN+rVV10's forces at the k-point (¼, ¼, ¼). Values in r²SCAN, PBEsol and LDA are each relaxed again in that functional, on its own lattice, and HSE06's are single points on the r²SCAN+rVV10 structures. Energies, gaps and charges are taken on four k-points that include Γ, after a search for lower electronic states, which also tries spin in the main method, and in the others if the gap is narrow. A gap is between the last filled and the first empty level there, a defect's included. The smooth cutoff is centred at 570 eV, or 510 eV in HSE06. The cell's edges are free and its angles held, but for the monoclinic phase's own. The polar phase's long axis is a, its polar and spacer layers alternate along b, and its polar axis is c. Space groups are those of the pure oxides. Each phase was tested for a plateau by relaxing its atoms further, towards 0.001 eV/Å, and then its cell if they moved, and any fall of over 0.5 meV per formula unit was kept. The cations are in one fixed quasi-random arrangement. The 4f shell of Gd is held in the core. Coordinations are Hoppe's effective ones, with their weighted bond lengths. PET-MAD tried each compensating vacancy or guest anion on each site in turn, separately in each stress-free phase. With several such vacancies that reaches only a few of their arrangements, so a phase's lowest one may lie several to tens of meV per formula unit under the one that is given. The search for the tetragonal phase leans against forms in which Hf and Zr lose their eighth bond, and of two searches for a sevenfold phase, one that keeps it whole is preferred to one that half collapses. Two cells' levels are lined up by the mean electrostatic potential at their O atoms. There is no vibrational, surface or interface energy.", "known_errors": ["The checks against measurements give mean differences, for r²SCAN+rVV10 unless another method is named. Our marks were set beforehand. A value's is in brackets, and changes between compositions or stresses have to be within 50% of their size, with 80% going the right way.", "The polar phase's lattice constants, against measured ones of HfO2 with Ce, Y or Zr and of ZrO2: 0.6% off on 16 values (mark 1%). This met our marks.", "The HSE06 gap, against a film of Hf0.5Zr0.5O2: 6% too high on 1 value (mark 10%). This met our marks.", "The tetragonal phase's energy over the monoclinic's at 0 K, against the heats of that change in hot HfO2 and ZrO2: 28% too high on 2 values (mark 30%); the change is 98% off. This missed our marks.", "Whether the dopants with which one lab found a high remanent polarisation (Y, La, Sr, Ba, Nd, Sm and Er) favour polar over monoclinic HfO2, at 6.25%, more than those with a low one (Al, Ga, In, Mg, Co and Ni): 42 of 42 pairs go the right way. This met our marks. The order within either group wasn't tested.", "Which way HfO2's phases move with more Y, Sr, Ba, Mg or Ce, against experiment: 5 of 6 go the right way. This met our marks. The wrong one is Mg's.", "Other dopants weren't checked, nor the effects of vacancies or strain.", "VASP's r²SCAN+rVV10 differs by 6% on 23 energies (of 36 meV per formula unit on average).", "In undoped crystals, on 33 energies (of 47 meV per formula unit on average), the differences from the RPA are 6% for r²SCAN+rVV10, 33% for r²SCAN, 13% for PBEsol, 35% for LDA and 50% for HSE06.", "A doped cell's stress-free phases are searched twice, the second time harder. So a lower form may remain.", "Another quasi-random arrangement of the dopants changed 84 energies between phases by 24% on average, and 28 meV per formula unit at most."], "doubts": ["Some of these results are doubtful; see the notes after them."], "energy_over_the_polar_phase_meV_per_formula_unit": {"monoclinic (P2₁/c)": {"r²SCAN+rVV10": -16.5, "r²SCAN": -31.7, "PBEsol": -30.5, "LDA": -18.3, "HSE06": -39.7, "methods_agree_on_the_sign": "yes"}, "antipolar orthorhombic (Pbca)": {"r²SCAN+rVV10": -4.1, "r²SCAN": -2.0, "PBEsol": -2.2, "LDA": -2.3, "HSE06": -0.4, "methods_agree_on_the_sign": "too close to tell"}, "tetragonal (P4₂/nmc)": {"r²SCAN+rVV10": -14.7, "r²SCAN": -10.7, "PBEsol": -13.4, "LDA": -25.5, "HSE06": -13.0, "methods_agree_on_the_sign": "yes"}}, "lowest_of_these": {"r²SCAN+rVV10": "monoclinic or tetragonal (within 2 meV)", "r²SCAN": "monoclinic", "PBEsol": "monoclinic", "LDA": "tetragonal", "HSE06": "monoclinic"}, "r²SCAN+rVV10_over_the_polar_phase_in_two_other_quasi_random_arrangements_searched_once_meV_per_formula_unit": [{"monoclinic": -9.6, "antipolar": -27.2, "tetragonal": -33.6}, {"monoclinic": -19.6, "antipolar": -11.0, "tetragonal": -42.2}], "changes": {"from": "HfO2, stress-free", "the monoclinic (P2₁/c) phase's energy over the polar phase's, in meV per formula unit": {"r²SCAN+rVV10": 27.7, "r²SCAN": 30.0, "PBEsol": 30.3, "LDA": 31.3, "HSE06": 29.6, "methods_agree_on_the_sign": "yes"}, "the antipolar orthorhombic (Pbca) phase's energy over the polar phase's, in meV per formula unit": {"r²SCAN+rVV10": 15.7, "r²SCAN": 14.0, "PBEsol": 14.5, "LDA": 16.3, "HSE06": 13.0, "methods_agree_on_the_sign": "yes"}, "the tetragonal (P4₂/nmc) phase's energy over the polar phase's, in meV per formula unit": {"r²SCAN+rVV10": -96.0, "r²SCAN": -93.4, "PBEsol": -88.7, "LDA": -93.8, "HSE06": -90.2, "methods_agree_on_the_sign": "yes"}, "the polar phase's gap, in eV": {"r²SCAN+rVV10": -0.74, "r²SCAN": -0.69, "PBEsol": -0.58, "LDA": -0.58, "HSE06": -0.76, "methods_agree_on_the_sign": "yes"}, "the polar phase's last filled and first empty levels, in eV": {"HSE06": [0.01, -0.76]}}, "phases": {"polar orthorhombic (Pca2₁)": {"search": "PET-MAD relaxed 171 starts, of which 165 kept this phase, and r²SCAN+rVV10 refined 18.", "r²SCAN+rVV10": {"a_b_c_A": [5.256, 5.065, 5.118], "volume_per_cation_site_A3": 34.06, "by_element": {"Gd": {"coordination": 6.8, "bond_A": 2.317, "bader_charge_e": 2.21}, "Hf": {"coordination": 6.5, "bond_A": 2.125, "bader_charge_e": 2.72}, "O": {"coordination": 3.3, "bond_A": 2.138, "bader_charge_e": -1.37}}, "mean_anion_shifts_from_fluorite_A": {"tetragonal_along_a": 0.311, "polar_along_c": 0.244, "antipolar_along_c": 0.242}, "rms_shift_from_the_pure_phase_A": 0.19}, "r²SCAN": {"a_b_c_A": [5.274, 5.077, 5.133]}, "PBEsol": {"a_b_c_A": [5.25, 5.063, 5.114]}, "LDA": {"a_b_c_A": [5.198, 5.024, 5.071]}, "gap_eV": {"r²SCAN+rVV10": 4.24, "r²SCAN": 4.29, "PBEsol": 3.8, "LDA": 3.79, "HSE06": 5.38}, "lowest_sites_found": [{"what": "anion vacancy", "bonded_sites": ["Gd", "Hf", "Hf"], "nearest_dopant_A": 2.0, "nearest_vacancy_A": 5.8}, {"what": "anion vacancy", "bonded_sites": ["Hf", "Hf", "Hf"], "nearest_dopant_A": 3.5, "nearest_vacancy_A": 5.8}]}, "monoclinic (P2₁/c)": {"search": "PET-MAD relaxed 171 starts, of which 170 kept this phase, and r²SCAN+rVV10 refined 18.", "r²SCAN+rVV10": {"a_b_c_A": [5.302, 5.148, 5.21], "angles_deg": [90.0, 90.0, 98.8], "volume_per_cation_site_A3": 35.13, "by_element": {"Gd": {"coordination": 6.6, "bond_A": 2.306, "bader_charge_e": 2.2}, "Hf": {"coordination": 6.5, "bond_A": 2.121, "bader_charge_e": 2.71}, "O": {"coordination": 3.3, "bond_A": 2.135, "bader_charge_e": -1.37}}}, "r²SCAN": {"a_b_c_A": [5.329, 5.168, 5.215], "angles_deg": [90.0, 90.0, 99.0]}, "PBEsol": {"a_b_c_A": [5.308, 5.152, 5.205], "angles_deg": [90.0, 90.0, 99.2]}, "LDA": {"a_b_c_A": [5.253, 5.105, 5.166], "angles_deg": [90.0, 90.0, 99.1]}, "gap_eV": {"r²SCAN+rVV10": 4.21, "r²SCAN": 4.26, "PBEsol": 3.72, "LDA": 3.69, "HSE06": 5.32}, "last_filled_and_first_empty_levels'_shifts_from_the_polar_phase_eV": {"HSE06": [-0.01, -0.07]}, "lowest_sites_found": [{"what": "anion vacancy", "bonded_sites": ["Gd", "Hf", "Hf"], "nearest_dopant_A": 2.1, "nearest_vacancy_A": 5.5}, {"what": "anion vacancy", "bonded_sites": ["Hf", "Hf", "Hf"], "nearest_dopant_A": 3.6, "nearest_vacancy_A": 5.5}]}, "antipolar orthorhombic (Pbca)": {"search": "PET-MAD relaxed 179 starts, of which 179 kept this phase, and r²SCAN+rVV10 refined 18.", "r²SCAN+rVV10": {"a_b_c_A": [5.254, 5.05, 5.118], "volume_per_cation_site_A3": 33.94, "by_element": {"Gd": {"coordination": 6.7, "bond_A": 2.314, "bader_charge_e": 2.21}, "Hf": {"coordination": 6.6, "bond_A": 2.127, "bader_charge_e": 2.72}, "O": {"coordination": 3.4, "bond_A": 2.139, "bader_charge_e": -1.37}}}, "r²SCAN": {"a_b_c_A": [5.265, 5.065, 5.133]}, "PBEsol": {"a_b_c_A": [5.249, 5.048, 5.114]}, "LDA": {"a_b_c_A": [5.204, 5.007, 5.07]}, "gap_eV": {"r²SCAN+rVV10": 4.28, "r²SCAN": 4.35, "PBEsol": 3.83, "LDA": 3.8, "HSE06": 5.41}, "last_filled_and_first_empty_levels'_shifts_from_the_polar_phase_eV": {"HSE06": [-0.06, -0.03]}, "lowest_sites_found": [{"what": "anion vacancy", "bonded_sites": ["Gd", "Hf", "Hf"], "nearest_dopant_A": 2.0, "nearest_vacancy_A": 5.2}, {"what": "anion vacancy", "bonded_sites": ["Hf", "Hf", "Hf"], "nearest_dopant_A": 3.5, "nearest_vacancy_A": 5.2}]}, "tetragonal (P4₂/nmc)": {"search": "PET-MAD relaxed 171 starts, of which 171 kept this phase, and r²SCAN+rVV10 refined 18.", "r²SCAN+rVV10": {"a_b_c_A": [5.114, 5.118, 5.137], "volume_per_cation_site_A3": 33.62, "by_element": {"Gd": {"coordination": 7.8, "bond_A": 2.363, "bader_charge_e": 2.22}, "Hf": {"coordination": 6.6, "bond_A": 2.133, "bader_charge_e": 2.73}, "O": {"coordination": 3.4, "bond_A": 2.153, "bader_charge_e": -1.38}}, "rms_shift_from_the_pure_phase_A": 0.27, "share_of_Hf_and_Zr_with_eight_bonds_of_those_that_vacancies_allow": 0.62}, "r²SCAN": {"a_b_c_A": [5.133, 5.134, 5.154]}, "PBEsol": {"a_b_c_A": [5.109, 5.112, 5.131]}, "LDA": {"a_b_c_A": [5.064, 5.065, 5.082]}, "gap_eV": {"r²SCAN+rVV10": 4.79, "r²SCAN": 4.75, "PBEsol": 4.24, "LDA": 4.26, "HSE06": 5.96}, "last_filled_and_first_empty_levels'_shifts_from_the_polar_phase_eV": {"HSE06": [0.05, 0.63]}, "lowest_sites_found": [{"what": "anion vacancy", "bonded_sites": ["Hf", "Hf", "Hf", "Hf"], "nearest_dopant_A": 4.2, "nearest_vacancy_A": 6.3}, {"what": "anion vacancy", "bonded_sites": ["Hf", "Hf", "Hf", "Hf"], "nearest_dopant_A": 4.2, "nearest_vacancy_A": 6.3}]}, "non-polar orthorhombic (Pbcn)": {"search": "PET-MAD relaxed 395 starts, of which 142 kept this phase, and r²SCAN+rVV10 refined 18.", "not_found": "In r²SCAN+rVV10 it relaxed to a structure nearer to the tetragonal phase. It ended 0.32 Å rms from the pure tetragonal phase, with 2 atoms over 0.7 Å from its sites, and 28% of the way to the polar phase. That end lies at +21.8 meV per formula unit from the polar phase."}}, "r²SCAN+rVV10_structure_of_the_polar_phase": {"cell_A": [[10.512, 0.0, 0.0], [0.0, 10.13, 0.0], [0.0, 0.0, 10.237]], "fractional_positions": {"Gd": "0.0142 0.0025 0.9995; 0.2381 0.5152 0.2679; 0.5000 0.5102 0.5003; 0.4870 0.7465 0.7521", "Hf": "0.0163 0.0097 0.4939; 0.9841 0.2438 0.2466; 0.9813 0.2425 0.7513; 0.0192 0.5072 0.0022; 0.0083 0.5058 0.5064; 0.9823 0.7412 0.2490; 0.9795 0.7380 0.7488; 0.2353 0.0103 0.2508; 0.2359 0.0080 0.7390; 0.2603 0.2289 0.9814; 0.2642 0.2427 0.4998; 0.2310 0.5088 0.7521; 0.2659 0.7393 0.0012; 0.2397 0.7474 0.5161; 0.5199 0.0077 0.0011; 0.5237 0.0245 0.5163; 0.5033 0.2331 0.2534; 0.4879 0.2471 0.7578; 0.5178 0.5059 0.9935; 0.4913 0.7392 0.2320; 0.7394 0.0046 0.2504; 0.7390 0.0093 0.7514; 0.7680 0.2432 0.0016; 0.7717 0.2452 0.4970; 0.7310 0.5085 0.2493; 0.7338 0.5092 0.7476; 0.7687 0.7344 0.9939; 0.7617 0.7401 0.4962", "O": "0.1446 0.1511 0.1246; 0.1198 0.1515 0.3722; 0.1342 0.1412 0.6184; 0.1253 0.1464 0.8613; 0.0743 0.4040 0.1770; 0.1763 0.4145 0.4583; 0.0631 0.4095 0.6895; 0.1864 0.4057 0.9362; 0.1279 0.6549 0.1249; 0.1032 0.6467 0.3848; 0.1207 0.6404 0.6317; 0.1154 0.6386 0.8764; 0.0716 0.9097 0.1935; 0.1835 0.9148 0.4226; 0.0783 0.8963 0.6611; 0.1920 0.8940 0.9015; 0.3869 0.1364 0.1249; 0.3782 0.0919 0.3790; 0.3888 0.1275 0.6249; 0.3692 0.0956 0.8713; 0.3915 0.3519 0.3687; 0.3221 0.3489 0.6717; 0.4273 0.3372 0.9320; 0.3899 0.6033 0.1259; 0.3678 0.6770 0.3824; 0.3558 0.6150 0.6296; 0.3632 0.5998 0.8828; 0.3228 0.8507 0.1764; 0.3398 0.8767 0.6301; 0.4357 0.8385 0.9503; 0.6416 0.1384 0.1265; 0.6236 0.1430 0.3790; 0.6374 0.1545 0.6241; 0.6161 0.1436 0.8771; 0.5610 0.4024 0.1685; 0.6748 0.3964 0.4143; 0.5676 0.4116 0.6917; 0.6824 0.4036 0.9267; 0.6338 0.6399 0.1200; 0.6163 0.6492 0.3636; 0.6387 0.6427 0.6201; 0.6269 0.6367 0.8776; 0.5680 0.9146 0.1809; 0.6598 0.9010 0.4263; 0.5756 0.9286 0.6794; 0.6821 0.9070 0.9271; 0.8810 0.1119 0.1326; 0.8674 0.1044 0.3774; 0.8878 0.1046 0.6250; 0.8612 0.1148 0.8720; 0.8186 0.3456 0.1772; 0.9326 0.3412 0.4240; 0.8201 0.3441 0.6708; 0.9365 0.3375 0.9318; 0.8827 0.6050 0.1239; 0.8603 0.6036 0.3746; 0.8788 0.6077 0.6244; 0.8698 0.5952 0.8731; 0.8190 0.8422 0.1708; 0.9231 0.8459 0.4232; 0.8187 0.8435 0.6734; 0.9251 0.8288 0.9166"}}, "notes_on_the_results": {"doubts": ["The cell that is listed as tetragonal is so only on average. It has distorted with the cell's own period, and only 62% of the Hf and Zr that could have eight bonds keep them. An undistorted tetragonal phase would lie higher."]}, "run_times": ["one phase's search with PET-MAD, and its r²SCAN+rVV10 relaxations in our DFT code, 11 runs (94 atoms): 1,455 to 2,089 s each on 4 vCPUs (AMD EPYC, Intel Xeon).", "one phase's search with PET-MAD, and its r²SCAN+rVV10 relaxations in our DFT code, 9 runs (94 atoms): 929 to 5,699 s each on 8 vCPUs (AMD EPYC).", "tighter r²SCAN+rVV10 relaxations of the phases in our DFT code, 12 runs (94 atoms): 57 to 160 s each on 8 vCPUs (AMD EPYC, Intel Xeon).", "r²SCAN+rVV10 single points in our DFT code, with a search for lower electronic states and Bader charges (94 atoms): 941 s on 16 vCPUs (AMD EPYC).", "the phases, bands and saddle relaxed again in r²SCAN, in our DFT code, with steps from PET-MAD (94 atoms): 2,893 s on 8 vCPUs (AMD EPYC).", "tighter r²SCAN relaxations of the phases in our DFT code (94 atoms): 434 s on 8 vCPUs (Intel Xeon).", "r²SCAN single points in our DFT code, with a search for lower electronic states (94 atoms): 384 s on 16 vCPUs (AMD EPYC).", "the phases, bands and saddle relaxed again in PBEsol, in our DFT code, with steps from PET-MAD (94 atoms): 1,265 s on 8 vCPUs (AMD EPYC).", "tighter PBEsol relaxations of the phases in our DFT code (94 atoms): 378 s on 8 vCPUs (Intel Xeon).", "PBEsol single points in our DFT code, with a search for lower electronic states (94 atoms): 274 s on 16 vCPUs (AMD EPYC).", "the phases, bands and saddle relaxed again in LDA, in our DFT code, with steps from PET-MAD (94 atoms): 1,108 s on 8 vCPUs (AMD EPYC).", "tighter LDA relaxations of the phases in our DFT code (94 atoms): 361 s on 8 vCPUs (Intel Xeon).", "LDA single points in our DFT code, with a search for lower electronic states (94 atoms): 182 s on 16 vCPUs (AMD EPYC).", "HSE06 single points in our DFT code, with a search for lower electronic states (94 atoms): 80 s on one H200.", "r²SCAN+rVV10 single points in our DFT code, with a search for lower electronic states, 2 runs (94 atoms): 94 to 107 s each on 16 vCPUs (AMD EPYC).", "HSE06 single points in our DFT code, with a search for lower electronic states, 2 runs (94 atoms): 15 to 16 s each on one H100."]}